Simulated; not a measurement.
{"formula": "BaHgGa2Br8", "space_group": "R-3", "property": "electric field gradients and quadrupole couplings", "method": {"name": "r²SCAN+rVV10", "program": "dft", "known_error": "These runs use's own PAW data, which differ from the ground state's."}, "notes": ["The gradients are for atoms at rest. Vzz is the tensor's principal value of largest size. A coupling is the size of eQVzz/h, for the isotope's tabulated quadrupole moment Q (Stone, IAEA, INDC(NDS)-0833, 2021). A site's number counts its element's sites in the structure's order.", "Spin–orbit coupling is left out, which can move the gradients at and beside Hg. In our tests it moved some heavy elements' by next to nothing, and Bi's in Bi₂Se₃ by over half.", "We haven't compared a gradient at Hg with measurement, so the known error doesn't cover it.", "The remaining notes are on the crystal's structure and ground state.", "The gap of a halide in r²SCAN+rVV10 is typically 25 to 35% too narrow, by our tests."], "caution": "The crystal's structure or ground state is in some doubt; see the notes after the results.", "structure": {"cell": {"a": 6.985, "c": 29.263}, "sites": [["Ba", "3a", 0, 0, 0], ["Hg", "3b", 0, 0, 0.5], ["Ga", "6c", 0, 0, 0.2399], ["Br", "6c", 0, 0, 0.1623], ["Br", "18f", -0.0026, 0.3836, 0.9377]], "relaxed_in": "r²SCAN+rVV10", "starting_structure": "a calculated one from the Alexandria database"}, "values": {"sites": {"Ba": {"Vzz_1e21_V_per_m2": 0.31, "asymmetry": 0.0, "isotope": "137Ba", "quadrupole_coupling_size_MHz": 1.75, "highest_NQR_line_MHz": 0.875}, "Hg": {"Vzz_1e21_V_per_m2": -0.25, "asymmetry": 0.0, "Vzz_axis": "along c", "isotope": "201Hg", "quadrupole_coupling_size_MHz": 2.33, "highest_NQR_line_MHz": 1.17}, "Ga": {"Vzz_1e21_V_per_m2": -5.25, "asymmetry": 0.0, "isotope": "69Ga", "quadrupole_coupling_size_MHz": 21.7, "highest_NQR_line_MHz": 10.9}, "Br1": {"Vzz_1e21_V_per_m2": 47.4, "asymmetry": 0.0, "isotope": "79Br", "quadrupole_coupling_size_MHz": 354, "highest_NQR_line_MHz": 177}, "Br2": {"Vzz_1e21_V_per_m2": 34.4, "asymmetry": 0.23, "isotope": "79Br", "quadrupole_coupling_size_MHz": 257, "highest_NQR_line_MHz": 130}}}, "ground_state": {"method": "r²SCAN+rVV10", "program": "dft", "energy_above_hull_meV_per_atom": 75, "magnetic_order": "none"}, "notes_on_the_results": {"notes": ["The remaining notes are on the crystal's structure and ground state.", "The crystal's relaxation moved far from the starting structure.", "The crystal's strongest bonds, judged by their lengths, formed layers before its relaxation, and now form a three-dimensional network."]}, "run_times": {"this_property": ["r²SCAN+rVV10 single point with electric field gradients (12 atoms, 108 k-points): 11 s on 4 vCPUs (Intel Xeon)."]}}